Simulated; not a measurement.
{"series": "Short-range repulsion between S and another atom", "what_changes": "the other atom's element", "about": "These values are gathered from the members' own records, and the series may have further members that aren't given here. A pair of members is compared in the methods that have both. The methods disagree on it if two put it in opposite orders, each by more than any stated margin, and it's otherwise too close to tell if one is within that margin. Signs are counted likewise. A percentage is null where the mean size is within the margin. Agreement between methods doesn't show that they're right.", "quantities": [{"quantity": "the closest approach at 10 eV, in Å", "methods_and_checks": [{"for": ["H", "He", "Li", "Be", "B", "C", "N", "O", "F", "Ne", "Na", "Mg", "Al", "Si", "P", "S", "Cl", "Ar", "K", "Ca", "Sc", "Ti", "V", "Cr", "Mn", "Fe", "Co", "Ni", "Cu", "Zn", "Ga", "Ge", "As", "Se", "Br", "Kr", "Rb", "Sr", "Y", "Zr", "Nb", "Mo", "Ru", "Rh", "Pd", "Ag", "Cd", "In", "Sn", "Sb", "Te", "I", "Xe", "Cs", "Ba", "La", "Lu", "Hf", "Ta", "W", "Re", "Os", "Ir", "Pt", "Au", "Hg", "Tl", "Pb", "Bi"], "about": "All-electron calculations in PySCF, spin-unrestricted, with scalar relativity (spin-free X2C), Gaussian nuclei, density fitting and no spin–orbit coupling. The basis is Dyall's uncontracted all-electron triple-zeta one, to which we added even-tempered diffuse functions, and d and f functions in its gaps. It has no counterpoise correction. Of the functionals, r²SCAN is the main one, and only ωB97M-V has a term for dispersion. At each distance r²SCAN searched the spins and the numbers of filled σ, π, δ and φ orbitals, in the like double-zeta basis, with real orbitals and the symmetry C2v. It moved one electron at a time, tried the neighbouring distances' configurations and orbitals, and tried opposite spins on the two atoms. The other methods ranked up to twelve of its configurations within 2 eV of its lowest, in that basis. Its own lowest few and each of theirs were then run in the triple-zeta basis, where each method gives its lowest. They all start from r²SCAN's orbitals, so they can miss a state that it puts higher or lacks, as where Hartree–Fock would part the two spins further, or slide into another of the same symmetry. No solution's stability was tested, so one may be a saddle point, and too high. For each free atom, up to eight within 2 eV were run in every method. A d-block atom was also run from every high-spin filling of its s and d orbitals, and of their hybrids. Under about 100 eV, Hartree–Fock then made a like search of its own for the pair, and gives the lower of its two results. MP2 and CCSD(T) weren't run on that search's states. The turning point of a head-on collision with that energy in the centre-of-mass frame, by interpolating each method's energies. MP2 and CCSD(T) freeze the inner shells of heavy pairs. Hartree–Fock has no correlation, so it's also tallied apart. Pairs of noble gases missed our check against 26 curves of 14 pairs, which were fitted to the scattering of fast beams between 1954 and 1974, and mostly come from one review (Leonas, Sov. Phys. Usp. 15, 266 (1973)). At the middles of those curves, from 0.4 to 78 eV, r²SCAN's closest approach is off by a mean 5.4% (the mark was 5%, the signed mean is +3.7% and the worst 13%), CCSD(T)'s by 5.4% and the ZBL formula's by 9.7%. In its changes between pairs, of a mean 0.61 Å, r²SCAN is off by 21% (the mark was a third), with the right sign in 219 of the 222 over 0.1 Å. Other pairs are unchecked."}, {"for": ["Tc"], "about": "All-electron calculations in PySCF, spin-unrestricted, with scalar relativity (spin-free X2C), Gaussian nuclei, density fitting and no spin–orbit coupling. The basis is Dyall's uncontracted all-electron triple-zeta one, to which we added even-tempered diffuse functions, and d and f functions in its gaps. It has no counterpoise correction. Of the functionals, r²SCAN is the main one, and only ωB97M-V has a term for dispersion. At each distance r²SCAN searched the spins and the numbers of filled σ, π, δ and φ orbitals, in the like double-zeta basis, with real orbitals and the symmetry C2v. It moved one electron at a time, tried the neighbouring distances' configurations and orbitals, and tried opposite spins on the two atoms. The other methods ranked up to twelve of its configurations within 2 eV of its lowest, in that basis. Its own lowest few and each of theirs were then run in the triple-zeta basis, where each method gives its lowest. They all start from r²SCAN's orbitals, so they can miss a state that it puts higher or lacks, as where Hartree–Fock would part the two spins further, or slide into another of the same symmetry. No solution's stability was tested, so one may be a saddle point, and too high. For each free atom, up to eight within 2 eV were run in every method. A d-block atom was also run from every high-spin filling of its s and d orbitals, and of their hybrids. Under about 100 eV, Hartree–Fock then made a like search of its own for the pair, and gives the lower of its two results. MP2 and CCSD(T) weren't run on that search's states. Since r²SCAN doesn't keep Tc's d⁵s², every method, with MP2 and CCSD(T), was also run under about 15 eV from the free atoms' Hartree–Fock orbitals, with Tc in that state and any spins opposed, and gives its lowest result. The turning point of a head-on collision with that energy in the centre-of-mass frame, by interpolating each method's energies. MP2 and CCSD(T) freeze the inner shells of heavy pairs. Hartree–Fock has no correlation, so it's also tallied apart. Pairs of noble gases missed our check against 26 curves of 14 pairs, which were fitted to the scattering of fast beams between 1954 and 1974, and mostly come from one review (Leonas, Sov. Phys. Usp. 15, 266 (1973)). At the middles of those curves, from 0.4 to 78 eV, r²SCAN's closest approach is off by a mean 5.4% (the mark was 5%, the signed mean is +3.7% and the worst 13%), CCSD(T)'s by 5.4% and the ZBL formula's by 9.7%. In its changes between pairs, of a mean 0.61 Å, r²SCAN is off by 21% (the mark was a third), with the right sign in 219 of the 222 over 0.1 Å. Other pairs are unchecked."}], "members": [{"member": "H", "r²SCAN": 0.774, "LDA": 0.769, "PBE0": 0.775, "ωB97M-V": 0.772, "Hartree–Fock": 0.788, "MP2": 0.774, "CCSD(T)": 0.774}, {"member": "He", "r²SCAN": 0.932, "LDA": 0.912, "PBE0": 0.929, "ωB97M-V": 0.926, "Hartree–Fock": 0.952, "MP2": 0.928, "CCSD(T)": 0.93}, {"member": "Li", "r²SCAN": 1.129, "LDA": 1.107, "PBE0": 1.128, "ωB97M-V": 1.125, "Hartree–Fock": 1.165, "MP2": 1.133, "CCSD(T)": 1.133}, {"member": "Be", "r²SCAN": 1.13, "LDA": 1.114, "PBE0": 1.131, "ωB97M-V": 1.131, "Hartree–Fock": 1.161, "MP2": 1.131, "CCSD(T)": 1.137}, {"member": "B", "r²SCAN": 1.08, "LDA": 1.067, "PBE0": 1.081, "ωB97M-V": 1.081, "Hartree–Fock": 1.103, "MP2": 1.079, "CCSD(T)": 1.085}, {"member": "C", "r²SCAN": 1.05, "LDA": 1.034, "PBE0": 1.049, "ωB97M-V": 1.047, "Hartree–Fock": 1.077, "MP2": 1.046, "CCSD(T)": 1.051}, {"member": "N", "r²SCAN": 1.049, "LDA": 1.033, "PBE0": 1.048, "ωB97M-V": 1.047, "Hartree–Fock": 1.082, "MP2": 1.048, "CCSD(T)": 1.052}, {"member": "O", "r²SCAN": 1.032, "LDA": 1.018, "PBE0": 1.033, "ωB97M-V": 1.034, "Hartree–Fock": 1.055, "MP2": 1.032, "CCSD(T)": 1.035}, {"member": "F", "r²SCAN": 1.076, "LDA": 1.059, "PBE0": 1.076, "ωB97M-V": 1.076, "Hartree–Fock": 1.095, "MP2": 1.075, "CCSD(T)": 1.078}, {"member": "Ne", "r²SCAN": 1.273, "LDA": 1.245, "PBE0": 1.271, "ωB97M-V": 1.267, "Hartree–Fock": 1.301, "MP2": 1.275, "CCSD(T)": 1.275}, {"member": "Na", "r²SCAN": 1.383, "LDA": 1.357, "PBE0": 1.384, "ωB97M-V": 1.381, "Hartree–Fock": 1.429, "MP2": 1.388, "CCSD(T)": 1.389}, {"member": "Mg", "r²SCAN": 1.397, "LDA": 1.375, "PBE0": 1.399, "ωB97M-V": 1.4, "Hartree–Fock": 1.443, "MP2": 1.396, "CCSD(T)": 1.402}, {"member": "Al", "r²SCAN": 1.361, "LDA": 1.344, "PBE0": 1.362, "ωB97M-V": 1.362, "Hartree–Fock": 1.392, "MP2": 1.36, "CCSD(T)": 1.366}, {"member": "Si", "r²SCAN": 1.324, "LDA": 1.307, "PBE0": 1.323, "ωB97M-V": 1.32, "Hartree–Fock": 1.353, "MP2": 1.32, "CCSD(T)": 1.324}, {"member": "P", "r²SCAN": 1.333, "LDA": 1.315, "PBE0": 1.332, "ωB97M-V": 1.33, "Hartree–Fock": 1.368, "MP2": 1.334, "CCSD(T)": 1.337}, {"member": "S", "r²SCAN": 1.325, "LDA": 1.308, "PBE0": 1.325, "ωB97M-V": 1.326, "Hartree–Fock": 1.356, "MP2": 1.326, "CCSD(T)": 1.33}, {"member": "Cl", "r²SCAN": 1.357, "LDA": 1.337, "PBE0": 1.356, "ωB97M-V": 1.359, "Hartree–Fock": 1.392, "MP2": 1.358, "CCSD(T)": 1.362}, {"member": "Ar", "r²SCAN": 1.463, "LDA": 1.434, "PBE0": 1.462, "ωB97M-V": 1.465, "Hartree–Fock": 1.516, "MP2": 1.466, "CCSD(T)": 1.471}, {"member": "K", "r²SCAN": 1.512, "LDA": 1.48, "PBE0": 1.517, "ωB97M-V": 1.522, "Hartree–Fock": 1.602, "MP2": 1.532, "CCSD(T)": 1.537}, {"member": "Ca", "r²SCAN": 1.484, "LDA": 1.458, "PBE0": 1.494, "ωB97M-V": 1.504, "Hartree–Fock": 1.574, "MP2": 1.504, "CCSD(T)": 1.517}, {"member": "Sc", "r²SCAN": 1.42, "LDA": 1.391, "PBE0": 1.423, "ωB97M-V": 1.43, "Hartree–Fock": 1.492, "MP2": 1.427, "CCSD(T)": 1.435}, {"member": "Ti", "r²SCAN": 1.39, "LDA": 1.354, "PBE0": 1.388, "ωB97M-V": 1.391, "Hartree–Fock": 1.47, "MP2": 1.38, "CCSD(T)": 1.392}, {"member": "V", "r²SCAN": 1.371, "LDA": 1.34, "PBE0": 1.374, "ωB97M-V": 1.371, "Hartree–Fock": 1.459, "MP2": 1.361, "CCSD(T)": 1.373}, {"member": "Cr", "r²SCAN": 1.376, "LDA": 1.336, "PBE0": 1.378, "ωB97M-V": 1.371, "Hartree–Fock": 1.469, "MP2": 1.368, "CCSD(T)": 1.374}, {"member": "Mn", "r²SCAN": 1.357, "LDA": 1.325, "PBE0": 1.368, "ωB97M-V": 1.375, "Hartree–Fock": 1.468, "MP2": 1.363, "CCSD(T)": 1.381}, {"member": "Fe", "r²SCAN": 1.327, "LDA": 1.293, "PBE0": 1.339, "ωB97M-V": 1.342, "Hartree–Fock": 1.426, "MP2": 1.314, "CCSD(T)": 1.347}, {"member": "Co", "r²SCAN": 1.312, "LDA": 1.274, "PBE0": 1.322, "ωB97M-V": 1.326, "Hartree–Fock": 1.416, "MP2": 1.305, "CCSD(T)": 1.326}, {"member": "Ni", "r²SCAN": 1.297, "LDA": 1.27, "PBE0": 1.305, "ωB97M-V": 1.309, "Hartree–Fock": 1.412, "MP2": 1.291, "CCSD(T)": 1.308}, {"member": "Cu", "r²SCAN": 1.329, "LDA": 1.311, "PBE0": 1.339, "ωB97M-V": 1.339, "Hartree–Fock": 1.394, "MP2": 1.332, "CCSD(T)": 1.34}, {"member": "Zn", "r²SCAN": 1.379, "LDA": 1.36, "PBE0": 1.387, "ωB97M-V": 1.388, "Hartree–Fock": 1.435, "MP2": 1.377, "CCSD(T)": 1.39}, {"member": "Ga", "r²SCAN": 1.384, "LDA": 1.366, "PBE0": 1.389, "ωB97M-V": 1.39, "Hartree–Fock": 1.426, "MP2": 1.385, "CCSD(T)": 1.393}, {"member": "Ge", "r²SCAN": 1.38, "LDA": 1.361, "PBE0": 1.383, "ωB97M-V": 1.381, "Hartree–Fock": 1.419, "MP2": 1.378, "CCSD(T)": 1.385}, {"member": "As", "r²SCAN": 1.416, "LDA": 1.395, "PBE0": 1.417, "ωB97M-V": 1.417, "Hartree–Fock": 1.459, "MP2": 1.419, "CCSD(T)": 1.423}, {"member": "Se", "r²SCAN": 1.427, "LDA": 1.408, "PBE0": 1.428, "ωB97M-V": 1.431, "Hartree–Fock": 1.463, "MP2": 1.429, "CCSD(T)": 1.434}, {"member": "Br", "r²SCAN": 1.471, "LDA": 1.45, "PBE0": 1.47, "ωB97M-V": 1.474, "Hartree–Fock": 1.508, "MP2": 1.472, "CCSD(T)": 1.478}, {"member": "Kr", "r²SCAN": 1.571, "LDA": 1.543, "PBE0": 1.568, "ωB97M-V": 1.572, "Hartree–Fock": 1.621, "MP2": 1.574, "CCSD(T)": 1.581}, {"member": "Rb", "r²SCAN": 1.611, "LDA": 1.583, "PBE0": 1.613, "ωB97M-V": 1.619, "Hartree–Fock": 1.685, "MP2": 1.629, "CCSD(T)": 1.634}, {"member": "Sr", "r²SCAN": 1.595, "LDA": 1.574, "PBE0": 1.601, "ωB97M-V": 1.61, "Hartree–Fock": 1.664, "MP2": 1.614, "CCSD(T)": 1.624}, {"member": "Y", "r²SCAN": 1.533, "LDA": 1.507, "PBE0": 1.532, "ωB97M-V": 1.538, "Hartree–Fock": 1.586, "MP2": 1.536, "CCSD(T)": 1.545}, {"member": "Zr", "r²SCAN": 1.496, "LDA": 1.464, "PBE0": 1.491, "ωB97M-V": 1.493, "Hartree–Fock": 1.548, "MP2": 1.488, "CCSD(T)": 1.498}, {"member": "Nb", "r²SCAN": 1.471, "LDA": 1.443, "PBE0": 1.47, "ωB97M-V": 1.471, "Hartree–Fock": 1.531, "MP2": 1.464, "CCSD(T)": 1.473}, {"member": "Mo", "r²SCAN": 1.472, "LDA": 1.436, "PBE0": 1.469, "ωB97M-V": 1.464, "Hartree–Fock": 1.545, "MP2": 1.463, "CCSD(T)": 1.469}, {"member": "Tc", "r²SCAN": 1.441, "LDA": 1.407, "PBE0": 1.441, "ωB97M-V": 1.442, "Hartree–Fock": 1.518, "MP2": 1.432, "CCSD(T)": 1.447}, {"member": "Ru", "r²SCAN": 1.419, "LDA": 1.382, "PBE0": 1.42, "ωB97M-V": 1.418, "Hartree–Fock": 1.492, "MP2": 1.398, "CCSD(T)": 1.417}, {"member": "Rh", "r²SCAN": 1.41, "LDA": 1.38, "PBE0": 1.413, "ωB97M-V": 1.414, "Hartree–Fock": 1.479, "MP2": 1.396, "CCSD(T)": 1.414}, {"member": "Pd", "r²SCAN": 1.429, "LDA": 1.409, "PBE0": 1.437, "ωB97M-V": 1.447, "Hartree–Fock": 1.485, "MP2": 1.43, "CCSD(T)": 1.439}, {"member": "Ag", "r²SCAN": 1.487, "LDA": 1.461, "PBE0": 1.493, "ωB97M-V": 1.495, "Hartree–Fock": 1.55, "MP2": 1.48, "CCSD(T)": 1.494}, {"member": "Cd", "r²SCAN": 1.531, "LDA": 1.506, "PBE0": 1.536, "ωB97M-V": 1.537, "Hartree–Fock": 1.589, "MP2": 1.524, "CCSD(T)": 1.539}, {"member": "In", "r²SCAN": 1.532, "LDA": 1.51, "PBE0": 1.535, "ωB97M-V": 1.536, "Hartree–Fock": 1.578, "MP2": 1.529, "CCSD(T)": 1.539}, {"member": "Sn", "r²SCAN": 1.531, "LDA": 1.507, "PBE0": 1.53, "ωB97M-V": 1.53, "Hartree–Fock": 1.573, "MP2": 1.525, "CCSD(T)": 1.533}, {"member": "Sb", "r²SCAN": 1.566, "LDA": 1.54, "PBE0": 1.565, "ωB97M-V": 1.565, "Hartree–Fock": 1.612, "MP2": 1.568, "CCSD(T)": 1.573}, {"member": "Te", "r²SCAN": 1.575, "LDA": 1.553, "PBE0": 1.575, "ωB97M-V": 1.578, "Hartree–Fock": 1.614, "MP2": 1.576, "CCSD(T)": 1.583}, {"member": "I", "r²SCAN": 1.614, "LDA": 1.59, "PBE0": 1.612, "ωB97M-V": 1.616, "Hartree–Fock": 1.654, "MP2": 1.614, "CCSD(T)": 1.621}, {"member": "Xe", "r²SCAN": 1.685, "LDA": 1.657, "PBE0": 1.682, "ωB97M-V": 1.686, "Hartree–Fock": 1.736, "MP2": 1.688, "CCSD(T)": 1.695}, {"member": "Cs", "r²SCAN": 1.693, "LDA": 1.667, "PBE0": 1.693, "ωB97M-V": 1.697, "Hartree–Fock": 1.763, "MP2": 1.704, "CCSD(T)": 1.711}, {"member": "Ba", "r²SCAN": 1.652, "LDA": 1.63, "PBE0": 1.654, "ωB97M-V": 1.659, "Hartree–Fock": 1.721, "MP2": 1.67, "CCSD(T)": 1.676}, {"member": "La", "r²SCAN": 1.595, "LDA": 1.566, "PBE0": 1.594, "ωB97M-V": 1.595, "Hartree–Fock": 1.655, "MP2": 1.604, "CCSD(T)": 1.612}, {"member": "Lu", "r²SCAN": 1.516, "LDA": 1.493, "PBE0": 1.523, "ωB97M-V": 1.529, "Hartree–Fock": 1.581, "MP2": 1.513, "CCSD(T)": 1.531}, {"member": "Hf", "r²SCAN": 1.494, "LDA": 1.468, "PBE0": 1.496, "ωB97M-V": 1.498, "Hartree–Fock": 1.55, "MP2": 1.485, "CCSD(T)": 1.5}, {"member": "Ta", "r²SCAN": 1.48, "LDA": 1.456, "PBE0": 1.483, "ωB97M-V": 1.487, "Hartree–Fock": 1.539, "MP2": 1.473, "CCSD(T)": 1.487}, {"member": "W", "r²SCAN": 1.477, "LDA": 1.447, "PBE0": 1.479, "ωB97M-V": 1.475, "Hartree–Fock": 1.549, "MP2": 1.465, "CCSD(T)": 1.476}, {"member": "Re", "r²SCAN": 1.471, "LDA": 1.443, "PBE0": 1.476, "ωB97M-V": 1.481, "Hartree–Fock": 1.553, "MP2": 1.464, "CCSD(T)": 1.48}, {"member": "Os", "r²SCAN": 1.446, "LDA": 1.416, "PBE0": 1.449, "ωB97M-V": 1.453, "Hartree–Fock": 1.524, "MP2": 1.431, "CCSD(T)": 1.45}, {"member": "Ir", "r²SCAN": 1.438, "LDA": 1.41, "PBE0": 1.44, "ωB97M-V": 1.444, "Hartree–Fock": 1.505, "MP2": 1.43, "CCSD(T)": 1.444}, {"member": "Pt", "r²SCAN": 1.444, "LDA": 1.424, "PBE0": 1.45, "ωB97M-V": 1.455, "Hartree–Fock": 1.498, "MP2": 1.441, "CCSD(T)": 1.453}, {"member": "Au", "r²SCAN": 1.5, "LDA": 1.479, "PBE0": 1.507, "ωB97M-V": 1.51, "Hartree–Fock": 1.556, "MP2": 1.499, "CCSD(T)": 1.51}, {"member": "Hg", "r²SCAN": 1.57, "LDA": 1.545, "PBE0": 1.574, "ωB97M-V": 1.574, "Hartree–Fock": 1.622, "MP2": 1.567, "CCSD(T)": 1.58}, {"member": "Tl", "r²SCAN": 1.576, "LDA": 1.552, "PBE0": 1.578, "ωB97M-V": 1.579, "Hartree–Fock": 1.621, "MP2": 1.575, "CCSD(T)": 1.584}, {"member": "Pb", "r²SCAN": 1.581, "LDA": 1.555, "PBE0": 1.58, "ωB97M-V": 1.58, "Hartree–Fock": 1.626, "MP2": 1.577, "CCSD(T)": 1.585}, {"member": "Bi", "r²SCAN": 1.624, "LDA": 1.595, "PBE0": 1.622, "ωB97M-V": 1.622, "Hartree–Fock": 1.673, "MP2": 1.623, "CCSD(T)": 1.629}], "agreement": {"margin": 0.005, "all methods but Hartree–Fock": {"on_each_member's_sign": {"agree": 70, "disagree": 0}, "on_each_pair's_order": {"agree": 2295, "disagree": 27, "too_close_to_tell": 93}}, "all methods": {"on_each_member's_sign": {"agree": 70, "disagree": 0}, "on_each_pair's_order": {"agree": 2226, "disagree": 89, "too_close_to_tell": 100}}, "LDA against r²SCAN": {"on_each_member's_sign": {"agree": 70, "disagree": 0}, "on_each_pair's_order": {"agree": 2332, "disagree": 4, "too_close_to_tell": 79}, "mean_difference": -0.0246, "mean_absolute_difference_as_percent_of_the_mean_size": 1.7, "mean_absolute_difference_in_changes_between_members_as_percent_of_their_mean_size": 3.9}, "PBE0 against r²SCAN": {"on_each_member's_sign": {"agree": 70, "disagree": 0}, "on_each_pair's_order": {"agree": 2338, "disagree": 1, "too_close_to_tell": 76}, "mean_difference": 0.002, "mean_absolute_difference_as_percent_of_the_mean_size": 0.2, "mean_absolute_difference_in_changes_between_members_as_percent_of_their_mean_size": 2.2}, "ωB97M-V against r²SCAN": {"on_each_member's_sign": {"agree": 70, "disagree": 0}, "on_each_pair's_order": {"agree": 2330, "disagree": 5, "too_close_to_tell": 80}, "mean_difference": 0.00361, "mean_absolute_difference_as_percent_of_the_mean_size": 0.4, "mean_absolute_difference_in_changes_between_members_as_percent_of_their_mean_size": 3.6}, "MP2 against r²SCAN": {"on_each_member's_sign": {"agree": 70, "disagree": 0}, "on_each_pair's_order": {"agree": 2313, "disagree": 7, "too_close_to_tell": 95}, "mean_difference": -0.00101, "mean_absolute_difference_as_percent_of_the_mean_size": 0.4, "mean_absolute_difference_in_changes_between_members_as_percent_of_their_mean_size": 4.5}, "CCSD(T) against r²SCAN": {"on_each_member's_sign": {"agree": 70, "disagree": 0}, "on_each_pair's_order": {"agree": 2322, "disagree": 6, "too_close_to_tell": 87}, "mean_difference": 0.00806, "mean_absolute_difference_as_percent_of_the_mean_size": 0.6, "mean_absolute_difference_in_changes_between_members_as_percent_of_their_mean_size": 4.1}, "Hartree–Fock against r²SCAN": {"on_each_member's_sign": {"agree": 70, "disagree": 0}, "on_each_pair's_order": {"agree": 2260, "disagree": 59, "too_close_to_tell": 96}, "mean_difference": 0.0556, "mean_absolute_difference_as_percent_of_the_mean_size": 3.9, "mean_absolute_difference_in_changes_between_members_as_percent_of_their_mean_size": 13.6}}}, {"quantity": "the closest approach at 100 eV, in Å", "methods_and_checks": [{"for": ["H", "He", "Li", "Be", "B", "C", "N", "O", "F", "Ne", "Na", "Mg", "Al", "Si", "P", "S", "Cl", "Ar", "K", "Ca", "Sc", "Ti", "V", "Cr", "Mn", "Fe", "Co", "Ni", "Cu", "Zn", "Ga", "Ge", "As", "Se", "Br", "Kr", "Rb", "Sr", "Y", "Zr", "Nb", "Mo", "Ru", "Rh", "Pd", "Ag", "Cd", "In", "Sn", "Sb", "Te", "I", "Xe", "Cs", "Ba", "La", "Lu", "Hf", "Ta", "W", "Re", "Os", "Ir", "Pt", "Au", "Hg", "Tl", "Pb", "Bi"], "about": "All-electron calculations in PySCF, spin-unrestricted, with scalar relativity (spin-free X2C), Gaussian nuclei, density fitting and no spin–orbit coupling. The basis is Dyall's uncontracted all-electron triple-zeta one, to which we added even-tempered diffuse functions, and d and f functions in its gaps. It has no counterpoise correction. Of the functionals, r²SCAN is the main one, and only ωB97M-V has a term for dispersion. At each distance r²SCAN searched the spins and the numbers of filled σ, π, δ and φ orbitals, in the like double-zeta basis, with real orbitals and the symmetry C2v. It moved one electron at a time, tried the neighbouring distances' configurations and orbitals, and tried opposite spins on the two atoms. The other methods ranked up to twelve of its configurations within 2 eV of its lowest, in that basis. Its own lowest few and each of theirs were then run in the triple-zeta basis, where each method gives its lowest. They all start from r²SCAN's orbitals, so they can miss a state that it puts higher or lacks, as where Hartree–Fock would part the two spins further, or slide into another of the same symmetry. No solution's stability was tested, so one may be a saddle point, and too high. For each free atom, up to eight within 2 eV were run in every method. A d-block atom was also run from every high-spin filling of its s and d orbitals, and of their hybrids. Under about 100 eV, Hartree–Fock then made a like search of its own for the pair, and gives the lower of its two results. MP2 and CCSD(T) weren't run on that search's states. The turning point of a head-on collision with that energy in the centre-of-mass frame, by interpolating each method's energies. MP2 and CCSD(T) freeze the inner shells of heavy pairs. Hartree–Fock has no correlation, so it's also tallied apart. Pairs of noble gases missed our check against 26 curves of 14 pairs, which were fitted to the scattering of fast beams between 1954 and 1974, and mostly come from one review (Leonas, Sov. Phys. Usp. 15, 266 (1973)). At the middles of those curves, from 0.4 to 78 eV, r²SCAN's closest approach is off by a mean 5.4% (the mark was 5%, the signed mean is +3.7% and the worst 13%), CCSD(T)'s by 5.4% and the ZBL formula's by 9.7%. In its changes between pairs, of a mean 0.61 Å, r²SCAN is off by 21% (the mark was a third), with the right sign in 219 of the 222 over 0.1 Å. Other pairs are unchecked."}, {"for": ["Tc"], "about": "All-electron calculations in PySCF, spin-unrestricted, with scalar relativity (spin-free X2C), Gaussian nuclei, density fitting and no spin–orbit coupling. The basis is Dyall's uncontracted all-electron triple-zeta one, to which we added even-tempered diffuse functions, and d and f functions in its gaps. It has no counterpoise correction. Of the functionals, r²SCAN is the main one, and only ωB97M-V has a term for dispersion. At each distance r²SCAN searched the spins and the numbers of filled σ, π, δ and φ orbitals, in the like double-zeta basis, with real orbitals and the symmetry C2v. It moved one electron at a time, tried the neighbouring distances' configurations and orbitals, and tried opposite spins on the two atoms. The other methods ranked up to twelve of its configurations within 2 eV of its lowest, in that basis. Its own lowest few and each of theirs were then run in the triple-zeta basis, where each method gives its lowest. They all start from r²SCAN's orbitals, so they can miss a state that it puts higher or lacks, as where Hartree–Fock would part the two spins further, or slide into another of the same symmetry. No solution's stability was tested, so one may be a saddle point, and too high. For each free atom, up to eight within 2 eV were run in every method. A d-block atom was also run from every high-spin filling of its s and d orbitals, and of their hybrids. Under about 100 eV, Hartree–Fock then made a like search of its own for the pair, and gives the lower of its two results. MP2 and CCSD(T) weren't run on that search's states. Since r²SCAN doesn't keep Tc's d⁵s², every method, with MP2 and CCSD(T), was also run under about 15 eV from the free atoms' Hartree–Fock orbitals, with Tc in that state and any spins opposed, and gives its lowest result. The turning point of a head-on collision with that energy in the centre-of-mass frame, by interpolating each method's energies. MP2 and CCSD(T) freeze the inner shells of heavy pairs. Hartree–Fock has no correlation, so it's also tallied apart. Pairs of noble gases missed our check against 26 curves of 14 pairs, which were fitted to the scattering of fast beams between 1954 and 1974, and mostly come from one review (Leonas, Sov. Phys. Usp. 15, 266 (1973)). At the middles of those curves, from 0.4 to 78 eV, r²SCAN's closest approach is off by a mean 5.4% (the mark was 5%, the signed mean is +3.7% and the worst 13%), CCSD(T)'s by 5.4% and the ZBL formula's by 9.7%. In its changes between pairs, of a mean 0.61 Å, r²SCAN is off by 21% (the mark was a third), with the right sign in 219 of the 222 over 0.1 Å. Other pairs are unchecked."}], "members": [{"member": "H", "r²SCAN": 0.411, "LDA": 0.409, "PBE0": 0.411, "ωB97M-V": 0.41, "Hartree–Fock": 0.414, "MP2": 0.411, "CCSD(T)": 0.411}, {"member": "He", "r²SCAN": 0.523, "LDA": 0.521, "PBE0": 0.523, "ωB97M-V": 0.523, "Hartree–Fock": 0.526, "MP2": 0.523, "CCSD(T)": 0.523}, {"member": "Li", "r²SCAN": 0.585, "LDA": 0.582, "PBE0": 0.585, "ωB97M-V": 0.584, "Hartree–Fock": 0.589, "MP2": 0.585, "CCSD(T)": 0.585}, {"member": "Be", "r²SCAN": 0.633, "LDA": 0.628, "PBE0": 0.633, "ωB97M-V": 0.633, "Hartree–Fock": 0.638, "MP2": 0.633, "CCSD(T)": 0.633}, {"member": "B", "r²SCAN": 0.679, "LDA": 0.673, "PBE0": 0.679, "ωB97M-V": 0.679, "Hartree–Fock": 0.685, "MP2": 0.679, "CCSD(T)": 0.68}, {"member": "C", "r²SCAN": 0.712, "LDA": 0.706, "PBE0": 0.711, "ωB97M-V": 0.712, "Hartree–Fock": 0.718, "MP2": 0.712, "CCSD(T)": 0.713}, {"member": "N", "r²SCAN": 0.731, "LDA": 0.726, "PBE0": 0.731, "ωB97M-V": 0.731, "Hartree–Fock": 0.737, "MP2": 0.731, "CCSD(T)": 0.732}, {"member": "O", "r²SCAN": 0.735, "LDA": 0.731, "PBE0": 0.735, "ωB97M-V": 0.736, "Hartree–Fock": 0.739, "MP2": 0.735, "CCSD(T)": 0.736}, {"member": "F", "r²SCAN": 0.746, "LDA": 0.742, "PBE0": 0.746, "ωB97M-V": 0.746, "Hartree–Fock": 0.749, "MP2": 0.746, "CCSD(T)": 0.746}, {"member": "Ne", "r²SCAN": 0.774, "LDA": 0.771, "PBE0": 0.774, "ωB97M-V": 0.774, "Hartree–Fock": 0.776, "MP2": 0.774, "CCSD(T)": 0.774}, {"member": "Na", "r²SCAN": 0.798, "LDA": 0.794, "PBE0": 0.798, "ωB97M-V": 0.798, "Hartree–Fock": 0.802, "MP2": 0.798, "CCSD(T)": 0.798}, {"member": "Mg", "r²SCAN": 0.824, "LDA": 0.819, "PBE0": 0.825, "ωB97M-V": 0.825, "Hartree–Fock": 0.83, "MP2": 0.824, "CCSD(T)": 0.824}, {"member": "Al", "r²SCAN": 0.85, "LDA": 0.845, "PBE0": 0.85, "ωB97M-V": 0.851, "Hartree–Fock": 0.856, "MP2": 0.85, "CCSD(T)": 0.85}, {"member": "Si", "r²SCAN": 0.875, "LDA": 0.869, "PBE0": 0.874, "ωB97M-V": 0.874, "Hartree–Fock": 0.882, "MP2": 0.874, "CCSD(T)": 0.875}, {"member": "P", "r²SCAN": 0.901, "LDA": 0.895, "PBE0": 0.901, "ωB97M-V": 0.901, "Hartree–Fock": 0.909, "MP2": 0.902, "CCSD(T)": 0.902}, {"member": "S", "r²SCAN": 0.918, "LDA": 0.912, "PBE0": 0.918, "ωB97M-V": 0.919, "Hartree–Fock": 0.926, "MP2": 0.918, "CCSD(T)": 0.919}, {"member": "Cl", "r²SCAN": 0.936, "LDA": 0.93, "PBE0": 0.936, "ωB97M-V": 0.937, "Hartree–Fock": 0.945, "MP2": 0.936, "CCSD(T)": 0.937}, {"member": "Ar", "r²SCAN": 0.956, "LDA": 0.95, "PBE0": 0.956, "ωB97M-V": 0.957, "Hartree–Fock": 0.966, "MP2": 0.956, "CCSD(T)": 0.957}, {"member": "K", "r²SCAN": 0.959, "LDA": 0.952, "PBE0": 0.959, "ωB97M-V": 0.96, "Hartree–Fock": 0.971, "MP2": 0.96, "CCSD(T)": 0.961}, {"member": "Ca", "r²SCAN": 0.952, "LDA": 0.946, "PBE0": 0.953, "ωB97M-V": 0.955, "Hartree–Fock": 0.966, "MP2": 0.954, "CCSD(T)": 0.956}, {"member": "Sc", "r²SCAN": 0.938, "LDA": 0.931, "PBE0": 0.938, "ωB97M-V": 0.941, "Hartree–Fock": 0.951, "MP2": 0.938, "CCSD(T)": 0.941}, {"member": "Ti", "r²SCAN": 0.925, "LDA": 0.918, "PBE0": 0.925, "ωB97M-V": 0.927, "Hartree–Fock": 0.937, "MP2": 0.925, "CCSD(T)": 0.928}, {"member": "V", "r²SCAN": 0.914, "LDA": 0.908, "PBE0": 0.915, "ωB97M-V": 0.915, "Hartree–Fock": 0.925, "MP2": 0.912, "CCSD(T)": 0.916}, {"member": "Cr", "r²SCAN": 0.907, "LDA": 0.899, "PBE0": 0.908, "ωB97M-V": 0.908, "Hartree–Fock": 0.919, "MP2": 0.901, "CCSD(T)": 0.908}, {"member": "Mn", "r²SCAN": 0.896, "LDA": 0.888, "PBE0": 0.898, "ωB97M-V": 0.898, "Hartree–Fock": 0.914, "MP2": 0.893, "CCSD(T)": 0.899}, {"member": "Fe", "r²SCAN": 0.883, "LDA": 0.876, "PBE0": 0.884, "ωB97M-V": 0.885, "Hartree–Fock": 0.9, "MP2": 0.88, "CCSD(T)": 0.886}, {"member": "Co", "r²SCAN": 0.878, "LDA": 0.871, "PBE0": 0.878, "ωB97M-V": 0.879, "Hartree–Fock": 0.891, "MP2": 0.874, "CCSD(T)": 0.879}, {"member": "Ni", "r²SCAN": 0.877, "LDA": 0.871, "PBE0": 0.877, "ωB97M-V": 0.878, "Hartree–Fock": 0.886, "MP2": 0.875, "CCSD(T)": 0.877}, {"member": "Cu", "r²SCAN": 0.885, "LDA": 0.881, "PBE0": 0.885, "ωB97M-V": 0.886, "Hartree–Fock": 0.888, "MP2": 0.886, "CCSD(T)": 0.885}, {"member": "Zn", "r²SCAN": 0.901, "LDA": 0.897, "PBE0": 0.902, "ωB97M-V": 0.903, "Hartree–Fock": 0.906, "MP2": 0.901, "CCSD(T)": 0.902}, {"member": "Ga", "r²SCAN": 0.921, "LDA": 0.916, "PBE0": 0.922, "ωB97M-V": 0.923, "Hartree–Fock": 0.928, "MP2": 0.921, "CCSD(T)": 0.922}, {"member": "Ge", "r²SCAN": 0.942, "LDA": 0.937, "PBE0": 0.943, "ωB97M-V": 0.943, "Hartree–Fock": 0.95, "MP2": 0.942, "CCSD(T)": 0.943}, {"member": "As", "r²SCAN": 0.969, "LDA": 0.962, "PBE0": 0.969, "ωB97M-V": 0.969, "Hartree–Fock": 0.978, "MP2": 0.969, "CCSD(T)": 0.97}, {"member": "Se", "r²SCAN": 0.989, "LDA": 0.983, "PBE0": 0.99, "ωB97M-V": 0.991, "Hartree–Fock": 0.998, "MP2": 0.99, "CCSD(T)": 0.991}, {"member": "Br", "r²SCAN": 1.013, "LDA": 1.007, "PBE0": 1.013, "ωB97M-V": 1.014, "Hartree–Fock": 1.022, "MP2": 1.014, "CCSD(T)": 1.015}, {"member": "Kr", "r²SCAN": 1.039, "LDA": 1.032, "PBE0": 1.039, "ωB97M-V": 1.04, "Hartree–Fock": 1.048, "MP2": 1.04, "CCSD(T)": 1.041}, {"member": "Rb", "r²SCAN": 1.049, "LDA": 1.042, "PBE0": 1.048, "ωB97M-V": 1.05, "Hartree–Fock": 1.06, "MP2": 1.052, "CCSD(T)": 1.053}, {"member": "Sr", "r²SCAN": 1.049, "LDA": 1.043, "PBE0": 1.05, "ωB97M-V": 1.052, "Hartree–Fock": 1.062, "MP2": 1.054, "CCSD(T)": 1.055}, {"member": "Y", "r²SCAN": 1.041, "LDA": 1.035, "PBE0": 1.041, "ωB97M-V": 1.043, "Hartree–Fock": 1.053, "MP2": 1.044, "CCSD(T)": 1.046}, {"member": "Zr", "r²SCAN": 1.034, "LDA": 1.026, "PBE0": 1.033, "ωB97M-V": 1.035, "Hartree–Fock": 1.044, "MP2": 1.035, "CCSD(T)": 1.037}, {"member": "Nb", "r²SCAN": 1.027, "LDA": 1.019, "PBE0": 1.026, "ωB97M-V": 1.027, "Hartree–Fock": 1.038, "MP2": 1.026, "CCSD(T)": 1.028}, {"member": "Mo", "r²SCAN": 1.021, "LDA": 1.012, "PBE0": 1.02, "ωB97M-V": 1.02, "Hartree–Fock": 1.035, "MP2": 1.018, "CCSD(T)": 1.022}, {"member": "Tc", "r²SCAN": 1.01, "LDA": 1.002, "PBE0": 1.01, "ωB97M-V": 1.01, "Hartree–Fock": 1.024, "MP2": 1.01, "CCSD(T)": 1.013}, {"member": "Ru", "r²SCAN": 1.002, "LDA": 0.995, "PBE0": 1.002, "ωB97M-V": 1.002, "Hartree–Fock": 1.012, "MP2": 1.001, "CCSD(T)": 1.004}, {"member": "Rh", "r²SCAN": 0.998, "LDA": 0.993, "PBE0": 0.999, "ωB97M-V": 0.999, "Hartree–Fock": 1.006, "MP2": 0.998, "CCSD(T)": 1.0}, {"member": "Pd", "r²SCAN": 1.002, "LDA": 0.998, "PBE0": 1.003, "ωB97M-V": 1.004, "Hartree–Fock": 1.007, "MP2": 1.004, "CCSD(T)": 1.004}, {"member": "Ag", "r²SCAN": 1.012, "LDA": 1.007, "PBE0": 1.013, "ωB97M-V": 1.013, "Hartree–Fock": 1.018, "MP2": 1.011, "CCSD(T)": 1.012}, {"member": "Cd", "r²SCAN": 1.023, "LDA": 1.018, "PBE0": 1.024, "ωB97M-V": 1.024, "Hartree–Fock": 1.03, "MP2": 1.022, "CCSD(T)": 1.024}, {"member": "In", "r²SCAN": 1.037, "LDA": 1.031, "PBE0": 1.037, "ωB97M-V": 1.038, "Hartree–Fock": 1.044, "MP2": 1.035, "CCSD(T)": 1.037}, {"member": "Sn", "r²SCAN": 1.052, "LDA": 1.045, "PBE0": 1.052, "ωB97M-V": 1.053, "Hartree–Fock": 1.061, "MP2": 1.05, "CCSD(T)": 1.052}, {"member": "Sb", "r²SCAN": 1.074, "LDA": 1.066, "PBE0": 1.074, "ωB97M-V": 1.074, "Hartree–Fock": 1.084, "MP2": 1.074, "CCSD(T)": 1.076}, {"member": "Te", "r²SCAN": 1.092, "LDA": 1.084, "PBE0": 1.091, "ωB97M-V": 1.093, "Hartree–Fock": 1.101, "MP2": 1.092, "CCSD(T)": 1.094}, {"member": "I", "r²SCAN": 1.113, "LDA": 1.105, "PBE0": 1.112, "ωB97M-V": 1.114, "Hartree–Fock": 1.123, "MP2": 1.113, "CCSD(T)": 1.115}, {"member": "Xe", "r²SCAN": 1.135, "LDA": 1.127, "PBE0": 1.134, "ωB97M-V": 1.136, "Hartree–Fock": 1.146, "MP2": 1.136, "CCSD(T)": 1.137}, {"member": "Cs", "r²SCAN": 1.141, "LDA": 1.133, "PBE0": 1.14, "ωB97M-V": 1.142, "Hartree–Fock": 1.154, "MP2": 1.144, "CCSD(T)": 1.145}, {"member": "Ba", "r²SCAN": 1.135, "LDA": 1.128, "PBE0": 1.136, "ωB97M-V": 1.138, "Hartree–Fock": 1.151, "MP2": 1.141, "CCSD(T)": 1.142}, {"member": "La", "r²SCAN": 1.119, "LDA": 1.111, "PBE0": 1.12, "ωB97M-V": 1.121, "Hartree–Fock": 1.139, "MP2": 1.126, "CCSD(T)": 1.128}, {"member": "Lu", "r²SCAN": 1.04, "LDA": 1.035, "PBE0": 1.042, "ωB97M-V": 1.044, "Hartree–Fock": 1.053, "MP2": 1.039, "CCSD(T)": 1.044}, {"member": "Hf", "r²SCAN": 1.044, "LDA": 1.038, "PBE0": 1.045, "ωB97M-V": 1.046, "Hartree–Fock": 1.056, "MP2": 1.042, "CCSD(T)": 1.046}, {"member": "Ta", "r²SCAN": 1.046, "LDA": 1.039, "PBE0": 1.047, "ωB97M-V": 1.048, "Hartree–Fock": 1.058, "MP2": 1.044, "CCSD(T)": 1.048}, {"member": "W", "r²SCAN": 1.048, "LDA": 1.039, "PBE0": 1.048, "ωB97M-V": 1.048, "Hartree–Fock": 1.062, "MP2": 1.043, "CCSD(T)": 1.048}, {"member": "Re", "r²SCAN": 1.046, "LDA": 1.039, "PBE0": 1.047, "ωB97M-V": 1.049, "Hartree–Fock": 1.061, "MP2": 1.045, "CCSD(T)": 1.049}, {"member": "Os", "r²SCAN": 1.044, "LDA": 1.037, "PBE0": 1.045, "ωB97M-V": 1.046, "Hartree–Fock": 1.055, "MP2": 1.042, "CCSD(T)": 1.046}, {"member": "Ir", "r²SCAN": 1.043, "LDA": 1.037, "PBE0": 1.044, "ωB97M-V": 1.045, "Hartree–Fock": 1.052, "MP2": 1.043, "CCSD(T)": 1.046}, {"member": "Pt", "r²SCAN": 1.047, "LDA": 1.042, "PBE0": 1.048, "ωB97M-V": 1.049, "Hartree–Fock": 1.055, "MP2": 1.047, "CCSD(T)": 1.049}, {"member": "Au", "r²SCAN": 1.059, "LDA": 1.054, "PBE0": 1.06, "ωB97M-V": 1.06, "Hartree–Fock": 1.066, "MP2": 1.059, "CCSD(T)": 1.061}, {"member": "Hg", "r²SCAN": 1.074, "LDA": 1.068, "PBE0": 1.074, "ωB97M-V": 1.074, "Hartree–Fock": 1.081, "MP2": 1.073, "CCSD(T)": 1.075}, {"member": "Tl", "r²SCAN": 1.087, "LDA": 1.081, "PBE0": 1.087, "ωB97M-V": 1.087, "Hartree–Fock": 1.094, "MP2": 1.086, "CCSD(T)": 1.088}, {"member": "Pb", "r²SCAN": 1.102, "LDA": 1.094, "PBE0": 1.101, "ωB97M-V": 1.101, "Hartree–Fock": 1.11, "MP2": 1.101, "CCSD(T)": 1.103}, {"member": "Bi", "r²SCAN": 1.123, "LDA": 1.115, "PBE0": 1.122, "ωB97M-V": 1.122, "Hartree–Fock": 1.132, "MP2": 1.123, "CCSD(T)": 1.124}], "agreement": {"margin": 0.005, "all methods but Hartree–Fock": {"on_each_member's_sign": {"agree": 70, "disagree": 0}, "on_each_pair's_order": {"agree": 2308, "disagree": 0, "too_close_to_tell": 107}}, "all methods": {"on_each_member's_sign": {"agree": 70, "disagree": 0}, "on_each_pair's_order": {"agree": 2298, "disagree": 2, "too_close_to_tell": 115}}, "LDA against r²SCAN": {"on_each_member's_sign": {"agree": 70, "disagree": 0}, "on_each_pair's_order": {"agree": 2318, "disagree": 0, "too_close_to_tell": 97}, "mean_difference": -0.00611, "mean_absolute_difference_as_percent_of_the_mean_size": 0.6, "mean_absolute_difference_in_changes_between_members_as_percent_of_their_mean_size": 1.1}, "PBE0 against r²SCAN": {"on_each_member's_sign": {"agree": 70, "disagree": 0}, "on_each_pair's_order": {"agree": 2324, "disagree": 0, "too_close_to_tell": 91}, "mean_difference": 0.000214, "mean_absolute_difference_as_percent_of_the_mean_size": 0.1, "mean_absolute_difference_in_changes_between_members_as_percent_of_their_mean_size": 0.5}, "ωB97M-V against r²SCAN": {"on_each_member's_sign": {"agree": 70, "disagree": 0}, "on_each_pair's_order": {"agree": 2319, "disagree": 0, "too_close_to_tell": 96}, "mean_difference": 0.000971, "mean_absolute_difference_as_percent_of_the_mean_size": 0.1, "mean_absolute_difference_in_changes_between_members_as_percent_of_their_mean_size": 0.8}, "MP2 against r²SCAN": {"on_each_member's_sign": {"agree": 70, "disagree": 0}, "on_each_pair's_order": {"agree": 2315, "disagree": 0, "too_close_to_tell": 100}, "mean_difference": -0.000129, "mean_absolute_difference_as_percent_of_the_mean_size": 0.1, "mean_absolute_difference_in_changes_between_members_as_percent_of_their_mean_size": 1.3}, "CCSD(T) against r²SCAN": {"on_each_member's_sign": {"agree": 70, "disagree": 0}, "on_each_pair's_order": {"agree": 2320, "disagree": 0, "too_close_to_tell": 95}, "mean_difference": 0.00174, "mean_absolute_difference_as_percent_of_the_mean_size": 0.2, "mean_absolute_difference_in_changes_between_members_as_percent_of_their_mean_size": 1.1}, "Hartree–Fock against r²SCAN": {"on_each_member's_sign": {"agree": 70, "disagree": 0}, "on_each_pair's_order": {"agree": 2312, "disagree": 0, "too_close_to_tell": 103}, "mean_difference": 0.00926, "mean_absolute_difference_as_percent_of_the_mean_size": 1.0, "mean_absolute_difference_in_changes_between_members_as_percent_of_their_mean_size": 2.7}}}, {"quantity": "the closest approach at 100 eV less the ZBL formula's, in % of that", "methods_and_checks": [{"for": ["H", "He", "Li", "Be", "B", "C", "N", "O", "F", "Ne", "Na", "Mg", "Al", "Si", "P", "S", "Cl", "Ar", "K", "Ca", "Sc", "Ti", "V", "Cr", "Mn", "Fe", "Co", "Ni", "Cu", "Zn", "Ga", "Ge", "As", "Se", "Br", "Kr", "Rb", "Sr", "Y", "Zr", "Nb", "Mo", "Ru", "Rh", "Pd", "Ag", "Cd", "In", "Sn", "Sb", "Te", "I", "Xe", "Cs", "Ba", "La", "Lu", "Hf", "Ta", "W", "Re", "Os", "Ir", "Pt", "Au", "Hg", "Tl", "Pb", "Bi"], "about": "All-electron calculations in PySCF, spin-unrestricted, with scalar relativity (spin-free X2C), Gaussian nuclei, density fitting and no spin–orbit coupling. The basis is Dyall's uncontracted all-electron triple-zeta one, to which we added even-tempered diffuse functions, and d and f functions in its gaps. It has no counterpoise correction. Of the functionals, r²SCAN is the main one, and only ωB97M-V has a term for dispersion. At each distance r²SCAN searched the spins and the numbers of filled σ, π, δ and φ orbitals, in the like double-zeta basis, with real orbitals and the symmetry C2v. It moved one electron at a time, tried the neighbouring distances' configurations and orbitals, and tried opposite spins on the two atoms. The other methods ranked up to twelve of its configurations within 2 eV of its lowest, in that basis. Its own lowest few and each of theirs were then run in the triple-zeta basis, where each method gives its lowest. They all start from r²SCAN's orbitals, so they can miss a state that it puts higher or lacks, as where Hartree–Fock would part the two spins further, or slide into another of the same symmetry. No solution's stability was tested, so one may be a saddle point, and too high. For each free atom, up to eight within 2 eV were run in every method. A d-block atom was also run from every high-spin filling of its s and d orbitals, and of their hybrids. Under about 100 eV, Hartree–Fock then made a like search of its own for the pair, and gives the lower of its two results. MP2 and CCSD(T) weren't run on that search's states. The turning point of a head-on collision with that energy in the centre-of-mass frame, by interpolating each method's energies. MP2 and CCSD(T) freeze the inner shells of heavy pairs. Hartree–Fock has no correlation, so it's also tallied apart. Pairs of noble gases missed our check against 26 curves of 14 pairs, which were fitted to the scattering of fast beams between 1954 and 1974, and mostly come from one review (Leonas, Sov. Phys. Usp. 15, 266 (1973)). At the middles of those curves, from 0.4 to 78 eV, r²SCAN's closest approach is off by a mean 5.4% (the mark was 5%, the signed mean is +3.7% and the worst 13%), CCSD(T)'s by 5.4% and the ZBL formula's by 9.7%. In its changes between pairs, of a mean 0.61 Å, r²SCAN is off by 21% (the mark was a third), with the right sign in 219 of the 222 over 0.1 Å. Other pairs are unchecked."}, {"for": ["Tc"], "about": "All-electron calculations in PySCF, spin-unrestricted, with scalar relativity (spin-free X2C), Gaussian nuclei, density fitting and no spin–orbit coupling. The basis is Dyall's uncontracted all-electron triple-zeta one, to which we added even-tempered diffuse functions, and d and f functions in its gaps. It has no counterpoise correction. Of the functionals, r²SCAN is the main one, and only ωB97M-V has a term for dispersion. At each distance r²SCAN searched the spins and the numbers of filled σ, π, δ and φ orbitals, in the like double-zeta basis, with real orbitals and the symmetry C2v. It moved one electron at a time, tried the neighbouring distances' configurations and orbitals, and tried opposite spins on the two atoms. The other methods ranked up to twelve of its configurations within 2 eV of its lowest, in that basis. Its own lowest few and each of theirs were then run in the triple-zeta basis, where each method gives its lowest. They all start from r²SCAN's orbitals, so they can miss a state that it puts higher or lacks, as where Hartree–Fock would part the two spins further, or slide into another of the same symmetry. No solution's stability was tested, so one may be a saddle point, and too high. For each free atom, up to eight within 2 eV were run in every method. A d-block atom was also run from every high-spin filling of its s and d orbitals, and of their hybrids. Under about 100 eV, Hartree–Fock then made a like search of its own for the pair, and gives the lower of its two results. MP2 and CCSD(T) weren't run on that search's states. Since r²SCAN doesn't keep Tc's d⁵s², every method, with MP2 and CCSD(T), was also run under about 15 eV from the free atoms' Hartree–Fock orbitals, with Tc in that state and any spins opposed, and gives its lowest result. The turning point of a head-on collision with that energy in the centre-of-mass frame, by interpolating each method's energies. MP2 and CCSD(T) freeze the inner shells of heavy pairs. Hartree–Fock has no correlation, so it's also tallied apart. Pairs of noble gases missed our check against 26 curves of 14 pairs, which were fitted to the scattering of fast beams between 1954 and 1974, and mostly come from one review (Leonas, Sov. Phys. Usp. 15, 266 (1973)). At the middles of those curves, from 0.4 to 78 eV, r²SCAN's closest approach is off by a mean 5.4% (the mark was 5%, the signed mean is +3.7% and the worst 13%), CCSD(T)'s by 5.4% and the ZBL formula's by 9.7%. In its changes between pairs, of a mean 0.61 Å, r²SCAN is off by 21% (the mark was a third), with the right sign in 219 of the 222 over 0.1 Å. Other pairs are unchecked."}], "members": [{"member": "H", "r²SCAN": 3.4, "LDA": 3.1, "PBE0": 3.5, "ωB97M-V": 3.4, "Hartree–Fock": 4.2, "MP2": 3.5, "CCSD(T)": 3.4}, {"member": "He", "r²SCAN": 3.1, "LDA": 2.6, "PBE0": 3.0, "ωB97M-V": 3.0, "Hartree–Fock": 3.6, "MP2": 3.0, "CCSD(T)": 3.1}, {"member": "Li", "r²SCAN": 1.4, "LDA": 0.8, "PBE0": 1.4, "ωB97M-V": 1.3, "Hartree–Fock": 2.1, "MP2": 1.4, "CCSD(T)": 1.4}, {"member": "Be", "r²SCAN": 0.9, "LDA": 0.2, "PBE0": 0.9, "ωB97M-V": 0.9, "Hartree–Fock": 1.7, "MP2": 0.9, "CCSD(T)": 1.0}, {"member": "B", "r²SCAN": 1.8, "LDA": 1.0, "PBE0": 1.8, "ωB97M-V": 1.9, "Hartree–Fock": 2.7, "MP2": 1.9, "CCSD(T)": 2.0}, {"member": "C", "r²SCAN": 1.8, "LDA": 1.0, "PBE0": 1.7, "ωB97M-V": 1.8, "Hartree–Fock": 2.7, "MP2": 1.8, "CCSD(T)": 1.9}, {"member": "N", "r²SCAN": 0.5, "LDA": -0.1, "PBE0": 0.5, "ωB97M-V": 0.6, "Hartree–Fock": 1.3, "MP2": 0.6, "CCSD(T)": 0.7}, {"member": "O", "r²SCAN": -2.1, "LDA": -2.7, "PBE0": -2.1, "ωB97M-V": -2.1, "Hartree–Fock": -1.5, "MP2": -2.1, "CCSD(T)": -2.1}, {"member": "F", "r²SCAN": -3.4, "LDA": -3.9, "PBE0": -3.4, "ωB97M-V": -3.4, "Hartree–Fock": -3.0, "MP2": -3.4, "CCSD(T)": -3.4}, {"member": "Ne", "r²SCAN": -2.1, "LDA": -2.6, "PBE0": -2.2, "ωB97M-V": -2.1, "Hartree–Fock": -1.9, "MP2": -2.1, "CCSD(T)": -2.1}, {"member": "Na", "r²SCAN": -1.2, "LDA": -1.8, "PBE0": -1.2, "ωB97M-V": -1.2, "Hartree–Fock": -0.7, "MP2": -1.2, "CCSD(T)": -1.2}, {"member": "Mg", "r²SCAN": 0.1, "LDA": -0.5, "PBE0": 0.1, "ωB97M-V": 0.2, "Hartree–Fock": 0.8, "MP2": 0.0, "CCSD(T)": 0.1}, {"member": "Al", "r²SCAN": 1.4, "LDA": 0.8, "PBE0": 1.5, "ωB97M-V": 1.5, "Hartree–Fock": 2.2, "MP2": 1.4, "CCSD(T)": 1.5}, {"member": "Si", "r²SCAN": 2.8, "LDA": 2.1, "PBE0": 2.8, "ωB97M-V": 2.7, "Hartree–Fock": 3.6, "MP2": 2.7, "CCSD(T)": 2.8}, {"member": "P", "r²SCAN": 4.4, "LDA": 3.7, "PBE0": 4.4, "ωB97M-V": 4.4, "Hartree–Fock": 5.4, "MP2": 4.5, "CCSD(T)": 4.5}, {"member": "S", "r²SCAN": 5.0, "LDA": 4.3, "PBE0": 5.0, "ωB97M-V": 5.1, "Hartree–Fock": 6.0, "MP2": 5.0, "CCSD(T)": 5.1}, {"member": "Cl", "r²SCAN": 5.8, "LDA": 5.1, "PBE0": 5.8, "ωB97M-V": 5.9, "Hartree–Fock": 6.8, "MP2": 5.8, "CCSD(T)": 5.9}, {"member": "Ar", "r²SCAN": 6.9, "LDA": 6.1, "PBE0": 6.8, "ωB97M-V": 6.9, "Hartree–Fock": 7.9, "MP2": 6.8, "CCSD(T)": 7.0}, {"member": "K", "r²SCAN": 6.1, "LDA": 5.3, "PBE0": 6.1, "ωB97M-V": 6.2, "Hartree–Fock": 7.4, "MP2": 6.2, "CCSD(T)": 6.3}, {"member": "Ca", "r²SCAN": 4.2, "LDA": 3.6, "PBE0": 4.4, "ωB97M-V": 4.6, "Hartree–Fock": 5.8, "MP2": 4.5, "CCSD(T)": 4.7}, {"member": "Sc", "r²SCAN": 1.8, "LDA": 1.1, "PBE0": 1.9, "ωB97M-V": 2.1, "Hartree–Fock": 3.2, "MP2": 1.8, "CCSD(T)": 2.2}, {"member": "Ti", "r²SCAN": -0.4, "LDA": -1.2, "PBE0": -0.4, "ωB97M-V": -0.2, "Hartree–Fock": 0.9, "MP2": -0.5, "CCSD(T)": -0.2}, {"member": "V", "r²SCAN": -2.4, "LDA": -3.1, "PBE0": -2.4, "ωB97M-V": -2.3, "Hartree–Fock": -1.3, "MP2": -2.6, "CCSD(T)": -2.3}, {"member": "Cr", "r²SCAN": -3.9, "LDA": -4.8, "PBE0": -3.8, "ωB97M-V": -3.8, "Hartree–Fock": -2.6, "MP2": -4.5, "CCSD(T)": -3.8}, {"member": "Mn", "r²SCAN": -5.7, "LDA": -6.6, "PBE0": -5.6, "ωB97M-V": -5.5, "Hartree–Fock": -3.8, "MP2": -6.1, "CCSD(T)": -5.4}, {"member": "Fe", "r²SCAN": -7.7, "LDA": -8.5, "PBE0": -7.6, "ωB97M-V": -7.5, "Hartree–Fock": -6.0, "MP2": -8.1, "CCSD(T)": -7.5}, {"member": "Co", "r²SCAN": -8.9, "LDA": -9.6, "PBE0": -8.8, "ωB97M-V": -8.7, "Hartree–Fock": -7.5, "MP2": -9.3, "CCSD(T)": -8.8}, {"member": "Ni", "r²SCAN": -9.6, "LDA": -10.1, "PBE0": -9.5, "ωB97M-V": -9.5, "Hartree–Fock": -8.6, "MP2": -9.7, "CCSD(T)": -9.6}, {"member": "Cu", "r²SCAN": -9.3, "LDA": -9.7, "PBE0": -9.2, "ωB97M-V": -9.1, "Hartree–Fock": -8.9, "MP2": -9.2, "CCSD(T)": -9.2}, {"member": "Zn", "r²SCAN": -8.1, "LDA": -8.5, "PBE0": -8.0, "ωB97M-V": -7.9, "Hartree–Fock": -7.6, "MP2": -8.1, "CCSD(T)": -8.0}, {"member": "Ga", "r²SCAN": -6.6, "LDA": -7.1, "PBE0": -6.5, "ωB97M-V": -6.4, "Hartree–Fock": -5.9, "MP2": -6.6, "CCSD(T)": -6.5}, {"member": "Ge", "r²SCAN": -4.9, "LDA": -5.5, "PBE0": -4.9, "ωB97M-V": -4.9, "Hartree–Fock": -4.2, "MP2": -5.0, "CCSD(T)": -4.9}, {"member": "As", "r²SCAN": -2.8, "LDA": -3.4, "PBE0": -2.7, "ωB97M-V": -2.7, "Hartree–Fock": -1.8, "MP2": -2.7, "CCSD(T)": -2.6}, {"member": "Se", "r²SCAN": -1.2, "LDA": -1.8, "PBE0": -1.1, "ωB97M-V": -1.0, "Hartree–Fock": -0.3, "MP2": -1.1, "CCSD(T)": -0.9}, {"member": "Br", "r²SCAN": 0.7, "LDA": 0.1, "PBE0": 0.7, "ωB97M-V": 0.8, "Hartree–Fock": 1.6, "MP2": 0.8, "CCSD(T)": 0.9}, {"member": "Kr", "r²SCAN": 2.9, "LDA": 2.2, "PBE0": 2.8, "ωB97M-V": 2.9, "Hartree–Fock": 3.8, "MP2": 2.9, "CCSD(T)": 3.1}, {"member": "Rb", "r²SCAN": 3.4, "LDA": 2.7, "PBE0": 3.4, "ωB97M-V": 3.5, "Hartree–Fock": 4.5, "MP2": 3.7, "CCSD(T)": 3.8}, {"member": "Sr", "r²SCAN": 3.0, "LDA": 2.4, "PBE0": 3.1, "ωB97M-V": 3.3, "Hartree–Fock": 4.2, "MP2": 3.5, "CCSD(T)": 3.6}, {"member": "Y", "r²SCAN": 1.8, "LDA": 1.2, "PBE0": 1.8, "ωB97M-V": 2.0, "Hartree–Fock": 2.9, "MP2": 2.1, "CCSD(T)": 2.3}, {"member": "Zr", "r²SCAN": 0.7, "LDA": 0.0, "PBE0": 0.7, "ωB97M-V": 0.8, "Hartree–Fock": 1.7, "MP2": 0.8, "CCSD(T)": 1.1}, {"member": "Nb", "r²SCAN": -0.3, "LDA": -1.1, "PBE0": -0.4, "ωB97M-V": -0.4, "Hartree–Fock": 0.8, "MP2": -0.4, "CCSD(T)": -0.2}, {"member": "Mo", "r²SCAN": -1.3, "LDA": -2.2, "PBE0": -1.4, "ωB97M-V": -1.4, "Hartree–Fock": 0.1, "MP2": -1.5, "CCSD(T)": -1.2}, {"member": "Tc", "r²SCAN": -2.7, "LDA": -3.4, "PBE0": -2.7, "ωB97M-V": -2.6, "Hartree–Fock": -1.3, "MP2": -2.7, "CCSD(T)": -2.4}, {"member": "Ru", "r²SCAN": -3.8, "LDA": -4.4, "PBE0": -3.8, "ωB97M-V": -3.8, "Hartree–Fock": -2.8, "MP2": -3.9, "CCSD(T)": -3.6}, {"member": "Rh", "r²SCAN": -4.4, "LDA": -5.0, "PBE0": -4.4, "ωB97M-V": -4.3, "Hartree–Fock": -3.7, "MP2": -4.5, "CCSD(T)": -4.3}, {"member": "Pd", "r²SCAN": -4.4, "LDA": -4.8, "PBE0": -4.3, "ωB97M-V": -4.2, "Hartree–Fock": -3.9, "MP2": -4.3, "CCSD(T)": -4.2}, {"member": "Ag", "r²SCAN": -3.7, "LDA": -4.2, "PBE0": -3.7, "ωB97M-V": -3.7, "Hartree–Fock": -3.2, "MP2": -3.8, "CCSD(T)": -3.7}, {"member": "Cd", "r²SCAN": -3.0, "LDA": -3.5, "PBE0": -2.9, "ωB97M-V": -2.9, "Hartree–Fock": -2.3, "MP2": -3.1, "CCSD(T)": -2.9}, {"member": "In", "r²SCAN": -2.0, "LDA": -2.6, "PBE0": -2.0, "ωB97M-V": -1.9, "Hartree–Fock": -1.3, "MP2": -2.1, "CCSD(T)": -1.9}, {"member": "Sn", "r²SCAN": -0.8, "LDA": -1.4, "PBE0": -0.8, "ωB97M-V": -0.8, "Hartree–Fock": 0.0, "MP2": -1.0, "CCSD(T)": -0.8}, {"member": "Sb", "r²SCAN": 1.0, "LDA": 0.3, "PBE0": 0.9, "ωB97M-V": 1.0, "Hartree–Fock": 1.9, "MP2": 1.0, "CCSD(T)": 1.1}, {"member": "Te", "r²SCAN": 2.4, "LDA": 1.7, "PBE0": 2.3, "ωB97M-V": 2.4, "Hartree–Fock": 3.2, "MP2": 2.4, "CCSD(T)": 2.5}, {"member": "I", "r²SCAN": 4.1, "LDA": 3.4, "PBE0": 4.0, "ωB97M-V": 4.1, "Hartree–Fock": 5.0, "MP2": 4.1, "CCSD(T)": 4.3}, {"member": "Xe", "r²SCAN": 5.9, "LDA": 5.1, "PBE0": 5.8, "ωB97M-V": 5.9, "Hartree–Fock": 6.9, "MP2": 6.0, "CCSD(T)": 6.1}, {"member": "Cs", "r²SCAN": 6.1, "LDA": 5.4, "PBE0": 6.1, "ωB97M-V": 6.2, "Hartree–Fock": 7.4, "MP2": 6.4, "CCSD(T)": 6.5}, {"member": "Ba", "r²SCAN": 5.3, "LDA": 4.7, "PBE0": 5.4, "ωB97M-V": 5.6, "Hartree–Fock": 6.9, "MP2": 5.9, "CCSD(T)": 6.0}, {"member": "La", "r²SCAN": 3.6, "LDA": 2.8, "PBE0": 3.7, "ωB97M-V": 3.8, "Hartree–Fock": 5.5, "MP2": 4.2, "CCSD(T)": 4.4}, {"member": "Lu", "r²SCAN": -6.4, "LDA": -6.9, "PBE0": -6.2, "ωB97M-V": -6.1, "Hartree–Fock": -5.3, "MP2": -6.6, "CCSD(T)": -6.1}, {"member": "Hf", "r²SCAN": -6.2, "LDA": -6.8, "PBE0": -6.1, "ωB97M-V": -6.0, "Hartree–Fock": -5.2, "MP2": -6.4, "CCSD(T)": -6.0}, {"member": "Ta", "r²SCAN": -6.2, "LDA": -6.9, "PBE0": -6.2, "ωB97M-V": -6.0, "Hartree–Fock": -5.1, "MP2": -6.4, "CCSD(T)": -6.1}, {"member": "W", "r²SCAN": -6.2, "LDA": -7.0, "PBE0": -6.2, "ωB97M-V": -6.2, "Hartree–Fock": -4.9, "MP2": -6.6, "CCSD(T)": -6.2}, {"member": "Re", "r²SCAN": -6.5, "LDA": -7.1, "PBE0": -6.4, "ωB97M-V": -6.3, "Hartree–Fock": -5.2, "MP2": -6.7, "CCSD(T)": -6.3}, {"member": "Os", "r²SCAN": -6.9, "LDA": -7.5, "PBE0": -6.8, "ωB97M-V": -6.7, "Hartree–Fock": -5.9, "MP2": -7.0, "CCSD(T)": -6.7}, {"member": "Ir", "r²SCAN": -7.1, "LDA": -7.6, "PBE0": -7.1, "ωB97M-V": -7.0, "Hartree–Fock": -6.3, "MP2": -7.1, "CCSD(T)": -6.9}, {"member": "Pt", "r²SCAN": -6.9, "LDA": -7.3, "PBE0": -6.8, "ωB97M-V": -6.7, "Hartree–Fock": -6.2, "MP2": -6.9, "CCSD(T)": -6.7}, {"member": "Au", "r²SCAN": -6.0, "LDA": -6.4, "PBE0": -5.9, "ωB97M-V": -5.9, "Hartree–Fock": -5.3, "MP2": -6.0, "CCSD(T)": -5.8}, {"member": "Hg", "r²SCAN": -4.8, "LDA": -5.3, "PBE0": -4.8, "ωB97M-V": -4.8, "Hartree–Fock": -4.2, "MP2": -4.9, "CCSD(T)": -4.7}, {"member": "Tl", "r²SCAN": -3.8, "LDA": -4.4, "PBE0": -3.8, "ωB97M-V": -3.8, "Hartree–Fock": -3.2, "MP2": -3.8, "CCSD(T)": -3.7}, {"member": "Pb", "r²SCAN": -2.6, "LDA": -3.3, "PBE0": -2.7, "ωB97M-V": -2.6, "Hartree–Fock": -1.9, "MP2": -2.7, "CCSD(T)": -2.6}, {"member": "Bi", "r²SCAN": -0.9, "LDA": -1.6, "PBE0": -1.0, "ωB97M-V": -0.9, "Hartree–Fock": -0.1, "MP2": -0.9, "CCSD(T)": -0.8}], "agreement": {"margin": 0.5, "all methods but Hartree–Fock": {"on_each_member's_sign": {"agree": 62, "disagree": 0, "too_close_to_tell": 8}, "on_each_pair's_order": {"agree": 2213, "disagree": 0, "too_close_to_tell": 202}}, "all methods": {"on_each_member's_sign": {"agree": 58, "disagree": 2, "too_close_to_tell": 10}, "on_each_pair's_order": {"agree": 2193, "disagree": 3, "too_close_to_tell": 219}}, "LDA against r²SCAN": {"on_each_member's_sign": {"agree": 62, "disagree": 0, "too_close_to_tell": 8}, "on_each_pair's_order": {"agree": 2241, "disagree": 0, "too_close_to_tell": 174}, "mean_difference": -0.636, "mean_absolute_difference_as_percent_of_the_mean_size": 16.5, "mean_absolute_difference_in_changes_between_members_as_percent_of_their_mean_size": 2.8}, "PBE0 against r²SCAN": {"on_each_member's_sign": {"agree": 66, "disagree": 0, "too_close_to_tell": 4}, "on_each_pair's_order": {"agree": 2255, "disagree": 0, "too_close_to_tell": 160}, "mean_difference": 0.02, "mean_absolute_difference_as_percent_of_the_mean_size": 1.5, "mean_absolute_difference_in_changes_between_members_as_percent_of_their_mean_size": 1.6}, "ωB97M-V against r²SCAN": {"on_each_member's_sign": {"agree": 66, "disagree": 0, "too_close_to_tell": 4}, "on_each_pair's_order": {"agree": 2245, "disagree": 0, "too_close_to_tell": 170}, "mean_difference": 0.0914, "mean_absolute_difference_as_percent_of_the_mean_size": 2.7, "mean_absolute_difference_in_changes_between_members_as_percent_of_their_mean_size": 2.4}, "MP2 against r²SCAN": {"on_each_member's_sign": {"agree": 66, "disagree": 0, "too_close_to_tell": 4}, "on_each_pair's_order": {"agree": 2238, "disagree": 0, "too_close_to_tell": 177}, "mean_difference": -0.0157, "mean_absolute_difference_as_percent_of_the_mean_size": 3.5, "mean_absolute_difference_in_changes_between_members_as_percent_of_their_mean_size": 4.1}, "CCSD(T) against r²SCAN": {"on_each_member's_sign": {"agree": 66, "disagree": 0, "too_close_to_tell": 4}, "on_each_pair's_order": {"agree": 2241, "disagree": 0, "too_close_to_tell": 174}, "mean_difference": 0.17, "mean_absolute_difference_as_percent_of_the_mean_size": 4.4, "mean_absolute_difference_in_changes_between_members_as_percent_of_their_mean_size": 3.3}, "Hartree–Fock against r²SCAN": {"on_each_member's_sign": {"agree": 62, "disagree": 0, "too_close_to_tell": 8}, "on_each_pair's_order": {"agree": 2224, "disagree": 1, "too_close_to_tell": 190}, "mean_difference": 0.953, "mean_absolute_difference_as_percent_of_the_mean_size": 24.7, "mean_absolute_difference_in_changes_between_members_as_percent_of_their_mean_size": 7.6}}}, {"quantity": "the closest approach at 1000 eV, in Å", "methods_and_checks": [{"for": ["H", "He", "Li", "Be", "B", "C", "N", "O", "F", "Ne", "Na", "Mg", "Al", "Si", "P", "S", "Cl", "Ar", "K", "Ca", "Sc", "Ti", "V", "Cr", "Mn", "Fe", "Co", "Ni", "Cu", "Zn", "Ga", "Ge", "As", "Se", "Br", "Kr", "Rb", "Sr", "Y", "Zr", "Nb", "Mo", "Ru", "Rh", "Pd", "Ag", "Cd", "In", "Sn", "Sb", "Te", "I", "Xe", "Cs", "Ba", "La", "Lu", "Hf", "Ta", "W", "Re", "Os", "Ir", "Pt", "Au", "Hg", "Tl", "Pb", "Bi"], "about": "All-electron calculations in PySCF, spin-unrestricted, with scalar relativity (spin-free X2C), Gaussian nuclei, density fitting and no spin–orbit coupling. The basis is Dyall's uncontracted all-electron triple-zeta one, to which we added even-tempered diffuse functions, and d and f functions in its gaps. It has no counterpoise correction. Of the functionals, r²SCAN is the main one, and only ωB97M-V has a term for dispersion. At each distance r²SCAN searched the spins and the numbers of filled σ, π, δ and φ orbitals, in the like double-zeta basis, with real orbitals and the symmetry C2v. It moved one electron at a time, tried the neighbouring distances' configurations and orbitals, and tried opposite spins on the two atoms. The other methods ranked up to twelve of its configurations within 2 eV of its lowest, in that basis. Its own lowest few and each of theirs were then run in the triple-zeta basis, where each method gives its lowest. They all start from r²SCAN's orbitals, so they can miss a state that it puts higher or lacks, as where Hartree–Fock would part the two spins further, or slide into another of the same symmetry. No solution's stability was tested, so one may be a saddle point, and too high. For each free atom, up to eight within 2 eV were run in every method. A d-block atom was also run from every high-spin filling of its s and d orbitals, and of their hybrids. Under about 100 eV, Hartree–Fock then made a like search of its own for the pair, and gives the lower of its two results. MP2 and CCSD(T) weren't run on that search's states. The turning point of a head-on collision with that energy in the centre-of-mass frame, by interpolating each method's energies. MP2 and CCSD(T) freeze the inner shells of heavy pairs. Hartree–Fock has no correlation, so it's also tallied apart. Pairs of noble gases missed our check against 26 curves of 14 pairs, which were fitted to the scattering of fast beams between 1954 and 1974, and mostly come from one review (Leonas, Sov. Phys. Usp. 15, 266 (1973)). At the middles of those curves, from 0.4 to 78 eV, r²SCAN's closest approach is off by a mean 5.4% (the mark was 5%, the signed mean is +3.7% and the worst 13%), CCSD(T)'s by 5.4% and the ZBL formula's by 9.7%. In its changes between pairs, of a mean 0.61 Å, r²SCAN is off by 21% (the mark was a third), with the right sign in 219 of the 222 over 0.1 Å. Other pairs are unchecked."}, {"for": ["Tc"], "about": "All-electron calculations in PySCF, spin-unrestricted, with scalar relativity (spin-free X2C), Gaussian nuclei, density fitting and no spin–orbit coupling. The basis is Dyall's uncontracted all-electron triple-zeta one, to which we added even-tempered diffuse functions, and d and f functions in its gaps. It has no counterpoise correction. Of the functionals, r²SCAN is the main one, and only ωB97M-V has a term for dispersion. At each distance r²SCAN searched the spins and the numbers of filled σ, π, δ and φ orbitals, in the like double-zeta basis, with real orbitals and the symmetry C2v. It moved one electron at a time, tried the neighbouring distances' configurations and orbitals, and tried opposite spins on the two atoms. The other methods ranked up to twelve of its configurations within 2 eV of its lowest, in that basis. Its own lowest few and each of theirs were then run in the triple-zeta basis, where each method gives its lowest. They all start from r²SCAN's orbitals, so they can miss a state that it puts higher or lacks, as where Hartree–Fock would part the two spins further, or slide into another of the same symmetry. No solution's stability was tested, so one may be a saddle point, and too high. For each free atom, up to eight within 2 eV were run in every method. A d-block atom was also run from every high-spin filling of its s and d orbitals, and of their hybrids. Under about 100 eV, Hartree–Fock then made a like search of its own for the pair, and gives the lower of its two results. MP2 and CCSD(T) weren't run on that search's states. Since r²SCAN doesn't keep Tc's d⁵s², every method, with MP2 and CCSD(T), was also run under about 15 eV from the free atoms' Hartree–Fock orbitals, with Tc in that state and any spins opposed, and gives its lowest result. The turning point of a head-on collision with that energy in the centre-of-mass frame, by interpolating each method's energies. MP2 and CCSD(T) freeze the inner shells of heavy pairs. Hartree–Fock has no correlation, so it's also tallied apart. Pairs of noble gases missed our check against 26 curves of 14 pairs, which were fitted to the scattering of fast beams between 1954 and 1974, and mostly come from one review (Leonas, Sov. Phys. Usp. 15, 266 (1973)). At the middles of those curves, from 0.4 to 78 eV, r²SCAN's closest approach is off by a mean 5.4% (the mark was 5%, the signed mean is +3.7% and the worst 13%), CCSD(T)'s by 5.4% and the ZBL formula's by 9.7%. In its changes between pairs, of a mean 0.61 Å, r²SCAN is off by 21% (the mark was a third), with the right sign in 219 of the 222 over 0.1 Å. Other pairs are unchecked."}], "members": [{"member": "H", "r²SCAN": 0.118, "LDA": 0.118, "PBE0": 0.118, "ωB97M-V": 0.118, "Hartree–Fock": 0.118, "MP2": 0.118, "CCSD(T)": 0.118}, {"member": "He", "r²SCAN": 0.176, "LDA": 0.176, "PBE0": 0.176, "ωB97M-V": 0.176, "Hartree–Fock": 0.176, "MP2": 0.176, "CCSD(T)": 0.176}, {"member": "Li", "r²SCAN": 0.222, "LDA": 0.221, "PBE0": 0.222, "ωB97M-V": 0.222, "Hartree–Fock": 0.222, "MP2": 0.222, "CCSD(T)": 0.222}, {"member": "Be", "r²SCAN": 0.257, "LDA": 0.257, "PBE0": 0.257, "ωB97M-V": 0.257, "Hartree–Fock": 0.258, "MP2": 0.257, "CCSD(T)": 0.257}, {"member": "B", "r²SCAN": 0.283, "LDA": 0.282, "PBE0": 0.283, "ωB97M-V": 0.283, "Hartree–Fock": 0.284, "MP2": 0.283, "CCSD(T)": 0.283}, {"member": "C", "r²SCAN": 0.302, "LDA": 0.301, "PBE0": 0.302, "ωB97M-V": 0.302, "Hartree–Fock": 0.303, "MP2": 0.302, "CCSD(T)": 0.302}, {"member": "N", "r²SCAN": 0.317, "LDA": 0.317, "PBE0": 0.317, "ωB97M-V": 0.317, "Hartree–Fock": 0.318, "MP2": 0.317, "CCSD(T)": 0.318}, {"member": "O", "r²SCAN": 0.33, "LDA": 0.329, "PBE0": 0.33, "ωB97M-V": 0.33, "Hartree–Fock": 0.331, "MP2": 0.33, "CCSD(T)": 0.33}, {"member": "F", "r²SCAN": 0.343, "LDA": 0.342, "PBE0": 0.343, "ωB97M-V": 0.343, "Hartree–Fock": 0.344, "MP2": 0.343, "CCSD(T)": 0.343}, {"member": "Ne", "r²SCAN": 0.358, "LDA": 0.357, "PBE0": 0.358, "ωB97M-V": 0.358, "Hartree–Fock": 0.358, "MP2": 0.358, "CCSD(T)": 0.358}, {"member": "Na", "r²SCAN": 0.373, "LDA": 0.372, "PBE0": 0.373, "ωB97M-V": 0.373, "Hartree–Fock": 0.373, "MP2": 0.373, "CCSD(T)": 0.373}, {"member": "Mg", "r²SCAN": 0.388, "LDA": 0.387, "PBE0": 0.388, "ωB97M-V": 0.388, "Hartree–Fock": 0.389, "MP2": 0.388, "CCSD(T)": 0.388}, {"member": "Al", "r²SCAN": 0.403, "LDA": 0.402, "PBE0": 0.403, "ωB97M-V": 0.403, "Hartree–Fock": 0.404, "MP2": 0.403, "CCSD(T)": 0.404}, {"member": "Si", "r²SCAN": 0.416, "LDA": 0.414, "PBE0": 0.416, "ωB97M-V": 0.416, "Hartree–Fock": 0.417, "MP2": 0.416, "CCSD(T)": 0.416}, {"member": "P", "r²SCAN": 0.423, "LDA": 0.422, "PBE0": 0.423, "ωB97M-V": 0.423, "Hartree–Fock": 0.424, "MP2": 0.423, "CCSD(T)": 0.423}, {"member": "S", "r²SCAN": 0.429, "LDA": 0.427, "PBE0": 0.428, "ωB97M-V": 0.429, "Hartree–Fock": 0.43, "MP2": 0.429, "CCSD(T)": 0.429}, {"member": "Cl", "r²SCAN": 0.434, "LDA": 0.433, "PBE0": 0.434, "ωB97M-V": 0.434, "Hartree–Fock": 0.435, "MP2": 0.434, "CCSD(T)": 0.434}, {"member": "Ar", "r²SCAN": 0.44, "LDA": 0.438, "PBE0": 0.44, "ωB97M-V": 0.44, "Hartree–Fock": 0.441, "MP2": 0.44, "CCSD(T)": 0.44}, {"member": "K", "r²SCAN": 0.445, "LDA": 0.444, "PBE0": 0.445, "ωB97M-V": 0.445, "Hartree–Fock": 0.446, "MP2": 0.445, "CCSD(T)": 0.445}, {"member": "Ca", "r²SCAN": 0.449, "LDA": 0.448, "PBE0": 0.449, "ωB97M-V": 0.449, "Hartree–Fock": 0.45, "MP2": 0.449, "CCSD(T)": 0.449}, {"member": "Sc", "r²SCAN": 0.453, "LDA": 0.452, "PBE0": 0.453, "ωB97M-V": 0.453, "Hartree–Fock": 0.454, "MP2": 0.453, "CCSD(T)": 0.453}, {"member": "Ti", "r²SCAN": 0.457, "LDA": 0.455, "PBE0": 0.457, "ωB97M-V": 0.457, "Hartree–Fock": 0.458, "MP2": 0.456, "CCSD(T)": 0.457}, {"member": "V", "r²SCAN": 0.46, "LDA": 0.459, "PBE0": 0.46, "ωB97M-V": 0.46, "Hartree–Fock": 0.461, "MP2": 0.46, "CCSD(T)": 0.46}, {"member": "Cr", "r²SCAN": 0.463, "LDA": 0.462, "PBE0": 0.463, "ωB97M-V": 0.463, "Hartree–Fock": 0.464, "MP2": 0.463, "CCSD(T)": 0.463}, {"member": "Mn", "r²SCAN": 0.466, "LDA": 0.464, "PBE0": 0.465, "ωB97M-V": 0.466, "Hartree–Fock": 0.467, "MP2": 0.466, "CCSD(T)": 0.466}, {"member": "Fe", "r²SCAN": 0.468, "LDA": 0.466, "PBE0": 0.467, "ωB97M-V": 0.468, "Hartree–Fock": 0.469, "MP2": 0.468, "CCSD(T)": 0.468}, {"member": "Co", "r²SCAN": 0.47, "LDA": 0.469, "PBE0": 0.47, "ωB97M-V": 0.47, "Hartree–Fock": 0.471, "MP2": 0.47, "CCSD(T)": 0.47}, {"member": "Ni", "r²SCAN": 0.474, "LDA": 0.473, "PBE0": 0.474, "ωB97M-V": 0.474, "Hartree–Fock": 0.475, "MP2": 0.474, "CCSD(T)": 0.474}, {"member": "Cu", "r²SCAN": 0.48, "LDA": 0.479, "PBE0": 0.48, "ωB97M-V": 0.481, "Hartree–Fock": 0.481, "MP2": 0.481, "CCSD(T)": 0.481}, {"member": "Zn", "r²SCAN": 0.488, "LDA": 0.487, "PBE0": 0.488, "ωB97M-V": 0.488, "Hartree–Fock": 0.488, "MP2": 0.488, "CCSD(T)": 0.488}, {"member": "Ga", "r²SCAN": 0.495, "LDA": 0.494, "PBE0": 0.495, "ωB97M-V": 0.495, "Hartree–Fock": 0.496, "MP2": 0.495, "CCSD(T)": 0.495}, {"member": "Ge", "r²SCAN": 0.502, "LDA": 0.501, "PBE0": 0.502, "ωB97M-V": 0.502, "Hartree–Fock": 0.503, "MP2": 0.502, "CCSD(T)": 0.502}, {"member": "As", "r²SCAN": 0.508, "LDA": 0.507, "PBE0": 0.508, "ωB97M-V": 0.509, "Hartree–Fock": 0.51, "MP2": 0.509, "CCSD(T)": 0.509}, {"member": "Se", "r²SCAN": 0.514, "LDA": 0.513, "PBE0": 0.514, "ωB97M-V": 0.514, "Hartree–Fock": 0.515, "MP2": 0.515, "CCSD(T)": 0.515}, {"member": "Br", "r²SCAN": 0.519, "LDA": 0.518, "PBE0": 0.519, "ωB97M-V": 0.519, "Hartree–Fock": 0.52, "MP2": 0.52, "CCSD(T)": 0.52}, {"member": "Kr", "r²SCAN": 0.524, "LDA": 0.523, "PBE0": 0.524, "ωB97M-V": 0.524, "Hartree–Fock": 0.525, "MP2": 0.525, "CCSD(T)": 0.525}, {"member": "Rb", "r²SCAN": 0.527, "LDA": 0.526, "PBE0": 0.527, "ωB97M-V": 0.527, "Hartree–Fock": 0.528, "MP2": 0.528, "CCSD(T)": 0.528}, {"member": "Sr", "r²SCAN": 0.529, "LDA": 0.528, "PBE0": 0.529, "ωB97M-V": 0.53, "Hartree–Fock": 0.53, "MP2": 0.53, "CCSD(T)": 0.53}, {"member": "Y", "r²SCAN": 0.531, "LDA": 0.53, "PBE0": 0.531, "ωB97M-V": 0.531, "Hartree–Fock": 0.532, "MP2": 0.531, "CCSD(T)": 0.531}, {"member": "Zr", "r²SCAN": 0.532, "LDA": 0.531, "PBE0": 0.532, "ωB97M-V": 0.532, "Hartree–Fock": 0.533, "MP2": 0.533, "CCSD(T)": 0.533}, {"member": "Nb", "r²SCAN": 0.535, "LDA": 0.533, "PBE0": 0.535, "ωB97M-V": 0.535, "Hartree–Fock": 0.536, "MP2": 0.535, "CCSD(T)": 0.535}, {"member": "Mo", "r²SCAN": 0.538, "LDA": 0.537, "PBE0": 0.538, "ωB97M-V": 0.538, "Hartree–Fock": 0.539, "MP2": 0.538, "CCSD(T)": 0.538}, {"member": "Tc", "r²SCAN": 0.541, "LDA": 0.54, "PBE0": 0.541, "ωB97M-V": 0.541, "Hartree–Fock": 0.542, "MP2": 0.541, "CCSD(T)": 0.541}, {"member": "Ru", "r²SCAN": 0.544, "LDA": 0.543, "PBE0": 0.544, "ωB97M-V": 0.544, "Hartree–Fock": 0.545, "MP2": 0.544, "CCSD(T)": 0.544}, {"member": "Rh", "r²SCAN": 0.547, "LDA": 0.546, "PBE0": 0.547, "ωB97M-V": 0.547, "Hartree–Fock": 0.548, "MP2": 0.547, "CCSD(T)": 0.548}, {"member": "Pd", "r²SCAN": 0.551, "LDA": 0.55, "PBE0": 0.551, "ωB97M-V": 0.551, "Hartree–Fock": 0.552, "MP2": 0.551, "CCSD(T)": 0.551}, {"member": "Ag", "r²SCAN": 0.556, "LDA": 0.555, "PBE0": 0.556, "ωB97M-V": 0.556, "Hartree–Fock": 0.557, "MP2": 0.556, "CCSD(T)": 0.556}, {"member": "Cd", "r²SCAN": 0.562, "LDA": 0.56, "PBE0": 0.562, "ωB97M-V": 0.562, "Hartree–Fock": 0.563, "MP2": 0.562, "CCSD(T)": 0.562}, {"member": "In", "r²SCAN": 0.567, "LDA": 0.565, "PBE0": 0.567, "ωB97M-V": 0.567, "Hartree–Fock": 0.568, "MP2": 0.567, "CCSD(T)": 0.567}, {"member": "Sn", "r²SCAN": 0.572, "LDA": 0.57, "PBE0": 0.572, "ωB97M-V": 0.572, "Hartree–Fock": 0.573, "MP2": 0.572, "CCSD(T)": 0.572}, {"member": "Sb", "r²SCAN": 0.576, "LDA": 0.575, "PBE0": 0.576, "ωB97M-V": 0.577, "Hartree–Fock": 0.578, "MP2": 0.577, "CCSD(T)": 0.577}, {"member": "Te", "r²SCAN": 0.58, "LDA": 0.578, "PBE0": 0.58, "ωB97M-V": 0.58, "Hartree–Fock": 0.582, "MP2": 0.581, "CCSD(T)": 0.581}, {"member": "I", "r²SCAN": 0.583, "LDA": 0.581, "PBE0": 0.583, "ωB97M-V": 0.583, "Hartree–Fock": 0.585, "MP2": 0.584, "CCSD(T)": 0.584}, {"member": "Xe", "r²SCAN": 0.586, "LDA": 0.584, "PBE0": 0.585, "ωB97M-V": 0.586, "Hartree–Fock": 0.588, "MP2": 0.587, "CCSD(T)": 0.587}, {"member": "Cs", "r²SCAN": 0.585, "LDA": 0.583, "PBE0": 0.585, "ωB97M-V": 0.586, "Hartree–Fock": 0.588, "MP2": 0.587, "CCSD(T)": 0.587}, {"member": "Ba", "r²SCAN": 0.584, "LDA": 0.582, "PBE0": 0.584, "ωB97M-V": 0.584, "Hartree–Fock": 0.587, "MP2": 0.585, "CCSD(T)": 0.586}, {"member": "La", "r²SCAN": 0.581, "LDA": 0.579, "PBE0": 0.581, "ωB97M-V": 0.581, "Hartree–Fock": 0.584, "MP2": 0.583, "CCSD(T)": 0.583}, {"member": "Lu", "r²SCAN": 0.573, "LDA": 0.572, "PBE0": 0.573, "ωB97M-V": 0.574, "Hartree–Fock": 0.574, "MP2": 0.573, "CCSD(T)": 0.574}, {"member": "Hf", "r²SCAN": 0.575, "LDA": 0.574, "PBE0": 0.575, "ωB97M-V": 0.575, "Hartree–Fock": 0.576, "MP2": 0.575, "CCSD(T)": 0.575}, {"member": "Ta", "r²SCAN": 0.577, "LDA": 0.576, "PBE0": 0.577, "ωB97M-V": 0.577, "Hartree–Fock": 0.578, "MP2": 0.577, "CCSD(T)": 0.577}, {"member": "W", "r²SCAN": 0.58, "LDA": 0.579, "PBE0": 0.58, "ωB97M-V": 0.58, "Hartree–Fock": 0.581, "MP2": 0.58, "CCSD(T)": 0.58}, {"member": "Re", "r²SCAN": 0.583, "LDA": 0.582, "PBE0": 0.583, "ωB97M-V": 0.583, "Hartree–Fock": 0.584, "MP2": 0.583, "CCSD(T)": 0.583}, {"member": "Os", "r²SCAN": 0.586, "LDA": 0.585, "PBE0": 0.586, "ωB97M-V": 0.586, "Hartree–Fock": 0.587, "MP2": 0.586, "CCSD(T)": 0.586}, {"member": "Ir", "r²SCAN": 0.59, "LDA": 0.588, "PBE0": 0.589, "ωB97M-V": 0.59, "Hartree–Fock": 0.59, "MP2": 0.59, "CCSD(T)": 0.59}, {"member": "Pt", "r²SCAN": 0.593, "LDA": 0.592, "PBE0": 0.593, "ωB97M-V": 0.593, "Hartree–Fock": 0.594, "MP2": 0.593, "CCSD(T)": 0.593}, {"member": "Au", "r²SCAN": 0.599, "LDA": 0.597, "PBE0": 0.599, "ωB97M-V": 0.599, "Hartree–Fock": 0.599, "MP2": 0.599, "CCSD(T)": 0.599}, {"member": "Hg", "r²SCAN": 0.604, "LDA": 0.603, "PBE0": 0.604, "ωB97M-V": 0.605, "Hartree–Fock": 0.605, "MP2": 0.605, "CCSD(T)": 0.605}, {"member": "Tl", "r²SCAN": 0.609, "LDA": 0.608, "PBE0": 0.609, "ωB97M-V": 0.609, "Hartree–Fock": 0.611, "MP2": 0.61, "CCSD(T)": 0.61}, {"member": "Pb", "r²SCAN": 0.614, "LDA": 0.613, "PBE0": 0.614, "ωB97M-V": 0.614, "Hartree–Fock": 0.615, "MP2": 0.614, "CCSD(T)": 0.615}, {"member": "Bi", "r²SCAN": 0.619, "LDA": 0.617, "PBE0": 0.619, "ωB97M-V": 0.619, "Hartree–Fock": 0.62, "MP2": 0.619, "CCSD(T)": 0.619}], "agreement": {"margin": 0.005, "all methods but Hartree–Fock": {"on_each_member's_sign": {"agree": 70, "disagree": 0}, "on_each_pair's_order": {"agree": 2310, "disagree": 0, "too_close_to_tell": 105}}, "all methods": {"on_each_member's_sign": {"agree": 70, "disagree": 0}, "on_each_pair's_order": {"agree": 2309, "disagree": 0, "too_close_to_tell": 106}}, "LDA against r²SCAN": {"on_each_member's_sign": {"agree": 70, "disagree": 0}, "on_each_pair's_order": {"agree": 2315, "disagree": 0, "too_close_to_tell": 100}, "mean_difference": -0.00121, "mean_absolute_difference_as_percent_of_the_mean_size": 0.2, "mean_absolute_difference_in_changes_between_members_as_percent_of_their_mean_size": 0.4}, "PBE0 against r²SCAN": {"on_each_member's_sign": {"agree": 70, "disagree": 0}, "on_each_pair's_order": {"agree": 2319, "disagree": 0, "too_close_to_tell": 96}, "mean_difference": -7.14e-05, "mean_absolute_difference_as_percent_of_the_mean_size": 0.0, "mean_absolute_difference_in_changes_between_members_as_percent_of_their_mean_size": 0.1}, "ωB97M-V against r²SCAN": {"on_each_member's_sign": {"agree": 70, "disagree": 0}, "on_each_pair's_order": {"agree": 2322, "disagree": 0, "too_close_to_tell": 93}, "mean_difference": 0.0001, "mean_absolute_difference_as_percent_of_the_mean_size": 0.0, "mean_absolute_difference_in_changes_between_members_as_percent_of_their_mean_size": 0.2}, "MP2 against r²SCAN": {"on_each_member's_sign": {"agree": 70, "disagree": 0}, "on_each_pair's_order": {"agree": 2320, "disagree": 0, "too_close_to_tell": 95}, "mean_difference": 0.000257, "mean_absolute_difference_as_percent_of_the_mean_size": 0.1, "mean_absolute_difference_in_changes_between_members_as_percent_of_their_mean_size": 0.4}, "CCSD(T) against r²SCAN": {"on_each_member's_sign": {"agree": 70, "disagree": 0}, "on_each_pair's_order": {"agree": 2320, "disagree": 0, "too_close_to_tell": 95}, "mean_difference": 0.000357, "mean_absolute_difference_as_percent_of_the_mean_size": 0.1, "mean_absolute_difference_in_changes_between_members_as_percent_of_their_mean_size": 0.4}, "Hartree–Fock against r²SCAN": {"on_each_member's_sign": {"agree": 70, "disagree": 0}, "on_each_pair's_order": {"agree": 2319, "disagree": 0, "too_close_to_tell": 96}, "mean_difference": 0.00106, "mean_absolute_difference_as_percent_of_the_mean_size": 0.2, "mean_absolute_difference_in_changes_between_members_as_percent_of_their_mean_size": 0.4}}}]}